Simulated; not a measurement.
{"formula": "MnSb4SeS6", "space_group": "C2/m", "property": "lattice thermal conductivity", "of": {"temperature_K": 300}, "method": {"name": "harmonic phonons by finite displacements in r²SCAN+rVV10", "program": "Our DFT code for the forces and phonopy 4.13 for the interpolation, with our own scripts for the force constants and sums", "known_error": "In our tests of r²SCAN, 11 of 136 crystals with a measured structure had an imaginary mode, and in 7 crystals whose lowest mode was at 20i to 73i cm⁻¹, VASP's lay within 9 cm⁻¹ of it."}, "notes": ["Wavevectors q are in the reciprocal axes of the conventional cell.", "The values leave out spin–orbit coupling.", "The remaining notes are on the crystal's structure and ground state.", "A non-collinear magnetic order, of which none was calculated, may be lower.", "Without a U, the gap in r²SCAN+rVV10 of a compound with moments on an open d shell can be several times too narrow.", "With spin–orbit coupling a gap in r²SCAN+rVV10 is usually too narrow, so it needn't be nearer the real one than the gap without.", "r²SCAN+rVV10 can choose the wrong magnetic order, or give one to a crystal that really has none."], "caution": "Some of these results are doubtful; see the notes after them.", "values": {"conductivity_W_per_m_K": null}, "structure": {"cell": {"a": 12.874, "b": 3.909, "c": 11.935, "beta": 105.19}, "sites": [["Mn", "2a", 0, 0, 0], ["Sb", "4i", 0.1269, 0, 0.4301], ["Sb", "4i", 0.3271, 0, 0.1532], ["Se", "2d", 0, 0.5, 0.5], ["S", "4i", 0.0327, 0, 0.8068], ["S", "4i", 0.2529, 0, 0.6331], ["S", "4i", 0.3502, 0, 0.9528]], "relaxed_in": "r²SCAN+rVV10", "starting_structure": "a calculated one, made by putting other elements into a structure from the Materials Project or the Crystallography Open Database and relaxing it with the learned potential PET-OMat"}, "ground_state": {"method": "r²SCAN+rVV10", "program": "our DFT code", "energy_above_hull_meV_per_atom": 27, "magnetic_order": "antiferromagnetic"}, "notes_on_the_results": {"notes": ["No conductivity was calculated, since the Boltzmann equation needs every phonon to be real.", "There are imaginary modes at 6 of the 6 wavevectors that were calculated. The lowest calculated mode is 48i cm⁻¹ at q = (0, 0, 1/2). It has 35% of its kinetic energy on S, 35% on Sb and 30% on Se, and moves the atoms mostly along b. S moves furthest. So the crystal would distort at 0 K, unless zero-point motion prevents it. Heat can make such a structure stable, which harmonic phonons can't show."]}, "run_times": {"this_property": ["Our DFT code, r²SCAN+rVV10 single point, 109 runs (spin-polarised): from 91 s (24 atoms, 128 k-points) to 7.8 min (48 atoms, 64 k-points) on 16 vCPUs, summing to 4.8 h.", "Our DFT code, PBEsol+U single point (24 atoms, 20 k-points, spin-polarised): 23 s on 4 vCPUs (AMD EPYC).", "Our DFT code, PBEsol+U single point (24 atoms, 120 k-points, spin-polarised): 21 s on 16 vCPUs (AMD EPYC).", "Our DFT code, PBEsol+U relaxation, 2 runs (24 atoms, spin-polarised): 26 s (90 k-points, 2 steps) and 44 s (40 k-points, 11 steps) on 16 vCPUs (AMD EPYC).", "Our DFT code, PBEsol+U single point with band energies, 2 runs (24 atoms, 90 k-points, spin-polarised): 30 s (bands at 18 k-points) and 70 s (bands at 99 k-points) on 16 vCPUs (AMD EPYC).", "Our DFT code, PBEsol+U DFPT permittivity and Born charges with their ground state (24 atoms, 90 k-points, further k-points of its own for the field's response, spin-polarised): 9.4 min on 16 vCPUs (AMD EPYC).", "phonopy, phonon spectrum and thermal properties from given force constants (12 atoms): 4 s on 4 vCPUs (AMD EPYC).", "phonopy, phonon density of states from given force constants (12 atoms): 3 s on 4 vCPUs (AMD EPYC).", "Together these used 79 vCPU-hours."]}}